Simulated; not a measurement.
{"series": "Guests put into the same voids of amorphous Ta₅₀C₂₅N₂₅, in which only the guest changes", "guest": "Hf", "host": "amorphous Ta₅₀C₂₅N₂₅", "what": "One extra Hf atom, put in turn into each cell's roomiest void and the roomiest that lies 4.5 Å or more from that, and the lowest way that was found out of the place in which it comes to rest. That can be the site of a host atom, which it has pushed away. These are single hops, often uphill or with neighbours moving too, and not a path across the film.", "method": "Plane-wave PAW DFT in our DFT code, in neutral cells at the host's own lattice, with a Gaussian smearing of 0.1 eV and no vibrational terms. r²SCAN relaxed the atoms to about 0.025 eV/Å, and ran climbing-image elastic bands to 0.06, at the one k-point (¼, ¼, ¼) and without the program's default test that a top has only one unstable direction. Its energies are single points with a search for lower electronic states, on a shifted 2×2×2 mesh, with a smooth cutoff centred on 510 eV, and are extrapolated to no smearing. PBEsol and RPBE have the same structures, scaled to the host's volume in that functional, with no relaxation or search of their own, so a very low barrier can come out negative. They start from r²SCAN's state, or for a foreign guest from V to Ni afresh, with a moment on it.", "search": "The learned potential PET-MAD-S 1.6 let the guest fall, up to six times, to any lower state that it found within 2 Å or behind a barrier under 0.3 eV. It then pulled it in up to 16 directions until it rested in a well 2 Å or more away, and relaxed up to six of those paths. r²SCAN ran up to four of the lowest. From r²SCAN's start, another learned potential then made bands to up to 32 points around the guest, and r²SCAN ran up to three of the lowest. Where r²SCAN met a lower start, both searches proposed again from there, for up to six rounds in all. r²SCAN's lowest band from the last start that moves the guest 1.8 Å or more is given, with any that ends in a well preferred.", "definitions": "The solution energy is the cell's with the guest, less the host's and that of an atom of the guest's element. Where the host relaxed to a lower state once the guest was taken out, that state is the reference (host_settled_by_eV). The barrier is the path's top over its start, and the top over the element is the sum of those two. Any settling of the glass along the path counts in its top and end. An element's reference is its crystal, relaxed in each functional: hexagonal close-packed Hf. A rate is (kT/h) exp(−barrier/kT), with that prefactor assumed, for a guest that is already at the start. It ignores the hop back, and so is no rate of diffusion. Neighbours lie within 0.45 Å of the sum of the two covalent radii. Charges and volumes are Bader's, and are null where the program warned of unstable basins at or beside the guest, and for Be, whose charges proved erratic. Moments are Hirshfeld's, and in a host that is otherwise no magnet a small one on the cell alone may be an artefact. atoms_near lists those within 3.6 Å of the guest, by their x, y and z from it in Å. band is at the one k-point, and gives each image's distance of the guest from its start in Å, and its energy in eV. Of the other bands, an unfinished one was usually stopped as too high, so its top is no saddle, and one to no well ends under 0.05 eV below its top. band's_warnings are the program's own codes. estimated_change_at_a_relaxed_volume_eV comes from the pressures and the bulk modulus, and isn't included in any value.", "lab_check": "This missed its check. It rests on three loose measurements of Cu's activation energy, with a mark of 25% on average. The last probably includes the energy of solution, and our mean top over the element is 58% under it. We found no value that we could use for amorphous Ta–N, Ta–Si–N, Ti–Si–N, W–N or a carbide. In 32 scored cases in metallic glasses the same barrier was on average 53% off, and too low in all. So these single hops' barriers and rates shouldn't be taken for those of long-range diffusion. No solution energy was checked.", "known_errors": "Sites differ, so in nitrides and carbides a case's mean solution energy has a standard error of about 0.24 eV (34% of its typical size), and its mean barrier one of 0.23 eV (18%). In other hosts those are 0.16 eV (26%) and 0.18 eV (16%). A missed path leaves a barrier too high, and a missed site leaves a solution energy too high and usually its barrier too low. A settling of the glass that no run exposed counts as binding, and leaves a solution energy too low. The later rounds of the search lowered the first round's top by over 0.1 eV in 161 of 791 voids. In 5% of hops the motion across the top is chiefly the host's, so the barrier of the guest's own step may differ. In 15 cases, a search twice as hard from another seed moved 90 solution energies by a mean of 0.24 eV (31% of their mean size): 22 down and 14 up by over 0.1 eV, and at worst by 2.0. It moved 88 barriers by a mean of 0.29 eV (22% of their mean size): 22 down and 24 up by over 0.1 eV, and at worst by 2.5. It moved those 15 cases' mean barriers by a mean of 0.16 eV (12% of their mean size). Going from the one k-point to the mesh moved 1309 barriers of voids and vacancies by a mean of 0.05 eV (5% of their mean size), and a 3×3×3 mesh then moved 16 voids' barriers by a mean of 0.02 eV (1% of their mean size). VASP's r²SCAN, on the same structures, differed from 23 barriers by a mean of 0.005 eV (0.5% of their mean size). The test of a top's order left 13 voids' barriers unchanged, 12 of them in metallic glasses. Three more, in trial cells of nitrides, gave no comparison, as the repeat found a lower start. No larger cell was tried.", "the_host": {"cells": "3 periodic cells with no surface, chosen from four or five for a low energy and no strong Bragg peak, though so small a cell can be partly ordered or demixed. Learned potentials quenched them from the melt (NEP89, under 1 GPa, at about 800 K/ps; PET-MAD-S 1.6 at about 400 K/ps), with springs to keep hot anions from pairing. The learned PET-MAD-S 1.6 annealed each briefly and kept whichever of 370 or more local disturbances, swaps of unlike atoms among them, lowered it, and r²SCAN relaxed it to about zero stress. Such a glass can still settle further, and a deposited film can be more porous, less pure or crystalline.", "atoms_in_a_cell": {"C": 28, "N": 28, "Ta": 56}, "in_r²SCAN_without_spin": {"density_g_cm3": 13.26, "one_cell's_rough_bulk_modulus_GPa": 240, "states_at_the_Fermi_level_per_eV_and_atom": 0.29, "mean_Bader_charges_e": {"C": -1.75, "N": -1.7, "Ta": 1.73}}}, "over_the_voids": {"solution_energy_eV": {"count": 6, "r²SCAN's_range": [-2.53], "r²SCAN's_standard_error": 0.5, "methods'_agreement_beyond_0.05_eV": {"on_each_member's_sign": {"agree": 6, "disagree": 0}, "on_each_pair's_order": {"agree": 13, "disagree": 1, "too_close_to_tell": 1}}}, "barrier_eV": {"count": 6, "r²SCAN's_range": [1.54], "r²SCAN's_standard_error": 0.38, "methods'_agreement_beyond_0.05_eV": {"on_each_member's_sign": {"agree": 6, "disagree": 0}, "on_each_pair's_order": {"agree": 14, "disagree": 1}}}, "top_over_the_element_eV": {"count": 6, "r²SCAN's_range": [0.35], "r²SCAN's_standard_error": 0.39, "methods'_agreement_beyond_0.05_eV": {"on_each_member's_sign": {"agree": 5, "disagree": 1}, "on_each_pair's_order": {"agree": 13, "disagree": 2}}}}, "voids": [{"cell": 1, "solution_energy_eV": {"r²SCAN": -0.25, "PBEsol": -0.82, "RPBE": -0.19}, "barrier_eV": {"r²SCAN": 1.66, "PBEsol": 1.35, "RPBE": 1.56}, "top_over_the_element_eV": {"r²SCAN": 1.4, "PBEsol": 0.53, "RPBE": 1.37}, "end_over_start_eV": {"r²SCAN": 1.32, "PBEsol": 1.12, "RPBE": 1.28}, "log10_of_the_hop's_rate_per_s": {"100 °C": {"r²SCAN": -9.5, "PBEsol": -5.4, "RPBE": -8.2, "spread": 4.1}, "400 °C": {"r²SCAN": 0.8, "PBEsol": 3.0, "RPBE": 1.5, "spread": 2.2}}, "in_r²SCAN": {"start's_distance_from_the_void_Å": 0.0, "at_the_start": {"neighbours": {"C": {"count": 2, "shortest_Å": 2.2, "mean_Å": 2.27}, "N": {"count": 3, "shortest_Å": 2.27, "mean_Å": 2.28}, "Ta": {"count": 9, "shortest_Å": 2.74, "mean_Å": 3.01}}, "charge_e": 1.56, "volume_Å³": 12.4, "moment_μB": 0.0}, "host_atoms_displaced_over_1_Å_at_the_start": {}, "rise_in_the_cell's_pressure_on_insertion_GPa": 1.78, "estimated_change_at_a_relaxed_volume_eV": {"solution_energy": -0.06, "barrier": 0.05}, "at_the_top": {"neighbours": {"C": {"count": 4, "shortest_Å": 2.14, "mean_Å": 2.44}, "N": {"count": 2, "shortest_Å": 2.49, "mean_Å": 2.67}, "Ta": {"count": 10, "shortest_Å": 2.69, "mean_Å": 3.11}}, "charge_e": 1.55, "volume_Å³": 12.6, "moment_μB": 0.0}, "moving_most_across_the_top": "the guest", "at_the_end": {"neighbours": {"C": {"count": 5, "shortest_Å": 2.16, "mean_Å": 2.39}, "N": {"count": 1, "shortest_Å": 2.3, "mean_Å": 2.3}, "Ta": {"count": 9, "shortest_Å": 2.77, "mean_Å": 3.13}}, "charge_e": 1.63, "volume_Å³": 12.4, "moment_μB": 0.0}, "jump_Å": 1.99, "neighbours_left_behind": 6, "other_atoms_that_moved_over_1_Å": ["Ta 1.2"], "band": [[0.0, 0.0], [0.0, 0.13], [0.1, 0.32], [0.6, 1.33], [1.1], [1.5, 1.63], [1.7, 1.58], [1.9, 1.49], [2.0, 1.34]], "other_bands'_tops_eV": ["1.88", "2.10 (unfinished)", "3.70 (unfinished)", "3.73 (unfinished)"], "moved_with_spin": false, "rise_in_the_cell's_pressure_from_start_to_top_GPa": -1.0}}, {"cell": 1, "solution_energy_eV": {"r²SCAN": -1.2, "PBEsol": -2.09, "RPBE": -0.89}, "barrier_eV": {"r²SCAN": 1.54, "PBEsol": 1.56, "RPBE": 1.3}, "top_over_the_element_eV": {"r²SCAN": 0.35, "PBEsol": -0.53, "RPBE": 0.41}, "end_over_start_eV": {"r²SCAN": 1.19, "PBEsol": 1.26, "RPBE": 0.96}, "log10_of_the_hop's_rate_per_s": {"100 °C": {"r²SCAN": -8.0, "PBEsol": -8.2, "RPBE": -4.7, "spread": 3.5}, "400 °C": {"r²SCAN": 1.6, "PBEsol": 1.5, "RPBE": 3.4, "spread": 1.9}}, "in_r²SCAN": {"start's_distance_from_the_void_Å": 0.8, "at_the_start": {"neighbours": {"C": {"count": 2, "shortest_Å": 2.18, "mean_Å": 2.54}, "N": {"count": 4, "shortest_Å": 2.21, "mean_Å": 2.27}, "Ta": {"count": 13, "shortest_Å": 2.91, "mean_Å": 3.26}}, "charge_e": 1.94, "volume_Å³": 11.7, "moment_μB": 0.0}, "host_atoms_displaced_over_1_Å_at_the_start": {"C": 1, "N": 3, "Ta": 2}, "rise_in_the_cell's_pressure_on_insertion_GPa": -0.18, "estimated_change_at_a_relaxed_volume_eV": {"solution_energy": 0.0, "barrier": -0.02}, "at_the_top": {"neighbours": {"C": {"count": 4, "shortest_Å": 2.16, "mean_Å": 2.31}, "Ta": {"count": 10, "shortest_Å": 2.76, "mean_Å": 3.12}}, "charge_e": 1.58, "volume_Å³": 13.4, "moment_μB": 0.0}, "moving_most_across_the_top": "Ta, 2.8 Å from the guest", "at_the_end": {"neighbours": {"C": {"count": 4, "shortest_Å": 2.18, "mean_Å": 2.3}, "Ta": {"count": 10, "shortest_Å": 2.85, "mean_Å": 3.14}}, "charge_e": 1.58, "volume_Å³": 13.9, "moment_μB": 0.0}, "jump_Å": 1.96, "neighbours_left_behind": 10, "other_atoms_that_moved_over_1_Å": ["Ta 1.2"], "band": [[0.0, 0.0], [0.3, 0.22], [0.9, 0.97], [1.4, 1.2], [1.6, 1.18], [1.6, 1.32], [1.7, 1.6], [1.8, 1.68], [1.9, 1.4], [2.0, 1.28]], "other_bands'_tops_eV": ["1.70", "5.96 (unfinished)"], "moved_with_spin": false, "rise_in_the_cell's_pressure_from_start_to_top_GPa": 1.23}}, {"cell": 2, "solution_energy_eV": {"r²SCAN": -1.25, "PBEsol": -1.39, "RPBE": -1.22}, "barrier_eV": {"r²SCAN": 3.41, "PBEsol": 3.32, "RPBE": 3.09}, "top_over_the_element_eV": {"r²SCAN": 2.16, "PBEsol": 1.93, "RPBE": 1.87}, "end_over_start_eV": {"r²SCAN": 2.34, "PBEsol": 2.42, "RPBE": 2.35}, "log10_of_the_hop's_rate_per_s": {"100 °C": {"r²SCAN": -33.1, "PBEsol": -32.0, "RPBE": -28.8, "spread": 4.3}, "400 °C": {"r²SCAN": -12.4, "PBEsol": -11.7, "RPBE": -10.0, "spread": 2.4}}, "in_r²SCAN": {"start's_distance_from_the_void_Å": 0.7, "at_the_start": {"neighbours": {"C": {"count": 3, "shortest_Å": 2.21, "mean_Å": 2.32}, "N": {"count": 4, "shortest_Å": 2.1, "mean_Å": 2.34}, "Ta": {"count": 11, "shortest_Å": 2.8, "mean_Å": 3.16}}, "charge_e": 2.01, "volume_Å³": 10.7, "moment_μB": 0.0}, "host_atoms_displaced_over_1_Å_at_the_start": {"N": 1}, "rise_in_the_cell's_pressure_on_insertion_GPa": 3.72, "estimated_change_at_a_relaxed_volume_eV": {"solution_energy": -0.11, "barrier": -0.1}, "at_the_top": {"neighbours": {"C": {"count": 2, "shortest_Å": 2.12, "mean_Å": 2.15}, "N": {"count": 4, "shortest_Å": 2.1, "mean_Å": 2.33}, "Ta": {"count": 9, "shortest_Å": 2.65, "mean_Å": 3.18}}, "charge_e": 1.96, "volume_Å³": 11.1, "moment_μB": 0.0}, "moving_most_across_the_top": "the guest", "at_the_end": {"neighbours": {"C": {"count": 3, "shortest_Å": 2.19, "mean_Å": 2.32}, "N": {"count": 2, "shortest_Å": 2.12, "mean_Å": 2.18}, "Ta": {"count": 10, "shortest_Å": 2.63, "mean_Å": 3.18}}, "charge_e": 1.66, "volume_Å³": 11.7, "moment_μB": 0.0}, "jump_Å": 3.04, "neighbours_left_behind": 12, "other_atoms_that_moved_over_1_Å": ["Ta 2.0", "Ta 1.1"], "band": [[0.0, 0.0], [0.1, 0.49], [0.1, 0.55], [0.1, 0.82], [0.4, 1.96], [1.2, 3.32], [1.8, 2.97], [2.3, 3.21], [2.8, 2.75], [3.0, 2.41], [3.0, 2.26]], "other_bands'_tops_eV": ["4.06", "4.06", "4.87 (unfinished)", "6.84 (unfinished)", "8.07 (unfinished)"], "moved_with_spin": false, "rise_in_the_cell's_pressure_from_start_to_top_GPa": 0.94}}, {"cell": 2, "solution_energy_eV": {"PBEsol": 0.8, "RPBE": 1.06}, "barrier_eV": {"PBEsol": 2.22}, "top_over_the_element_eV": {"PBEsol": 3.02, "RPBE": 2.88}, "end_over_start_eV": {"PBEsol": 0.27, "RPBE": 0.21}, "log10_of_the_hop's_rate_per_s": {"100 °C": {"r²SCAN": -16.2, "PBEsol": -17.1, "RPBE": -11.7, "spread": 5.4}, "400 °C": {"r²SCAN": -3.0, "PBEsol": -3.5, "RPBE": -0.5, "spread": 3.0}}, "in_r²SCAN": {"start's_distance_from_the_void_Å": 0.3, "at_the_start": {"neighbours": {"C": {"count": 2, "shortest_Å": 2.46, "mean_Å": 2.57}, "N": {"count": 3, "shortest_Å": 2.13, "mean_Å": 2.27}, "Ta": {"count": 10, "shortest_Å": 2.61, "mean_Å": 3.06}}, "charge_e": 1.38, "volume_Å³": 12.8, "moment_μB": 0.0}, "host_atoms_displaced_over_1_Å_at_the_start": {}, "rise_in_the_cell's_pressure_on_insertion_GPa": 2.78, "estimated_change_at_a_relaxed_volume_eV": {"solution_energy": -0.03, "barrier": -0.18}, "at_the_top": {"neighbours": {"C": {"count": 2, "shortest_Å": 2.23, "mean_Å": 2.33}, "N": {"count": 3, "shortest_Å": 2.11, "mean_Å": 2.44}, "Ta": {"count": 10, "shortest_Å": 2.77, "mean_Å": 3.14}}, "charge_e": 1.37, "volume_Å³": 13.9, "moment_μB": 0.0}, "moving_most_across_the_top": "the guest", "at_the_end": {"neighbours": {"C": {"count": 4, "shortest_Å": 2.15, "mean_Å": 2.5}, "N": {"count": 2, "shortest_Å": 2.11, "mean_Å": 2.21}, "Ta": {"count": 10, "shortest_Å": 2.6, "mean_Å": 3.11}}, "charge_e": 1.45, "volume_Å³": 12.8, "moment_μB": 0.0}, "jump_Å": 2.32, "neighbours_left_behind": 8, "other_atoms_that_moved_over_1_Å": ["Ta 1.4"], "band": [[0.0, 0.0], [0.1, 0.27], [0.4, 1.12], [1.0, 1.85], [1.1, 1.88], [1.2, 1.72], [1.3, 1.83], [1.7, 2.2], [2.1, 1.19], [2.3, 0.52], [2.3, 0.25]], "other_bands'_tops_eV": ["2.38 (unfinished)", "3.60 (unfinished)", "4.92 (unfinished)"], "moved_with_spin": false, "rise_in_the_cell's_pressure_from_start_to_top_GPa": 1.87}}, {"cell": 3, "solution_energy_eV": {"r²SCAN": -2.53, "PBEsol": -2.93, "RPBE": -2.31}, "end_over_start_eV": {"PBEsol": 3.32, "RPBE": 2.95}, "log10_of_the_hop's_rate_per_s": {"100 °C": {"r²SCAN": -38.1, "PBEsol": -38.5, "RPBE": -33.6, "spread": 4.9}, "400 °C": {"r²SCAN": -15.1, "PBEsol": -15.3, "RPBE": -12.6, "spread": 2.7}}, "in_r²SCAN": {"start's_distance_from_the_void_Å": 0.6, "at_the_start": {"neighbours": {"C": {"count": 2, "shortest_Å": 2.24, "mean_Å": 2.3}, "N": {"count": 2, "shortest_Å": 2.14, "mean_Å": 2.16}, "Ta": {"count": 11, "shortest_Å": 2.89, "mean_Å": 3.17}}, "charge_e": 1.65, "volume_Å³": 13.1, "moment_μB": 0.0}, "host_atoms_displaced_over_1_Å_at_the_start": {"C": 2, "Ta": 1}, "rise_in_the_cell's_pressure_on_insertion_GPa": 2.23, "estimated_change_at_a_relaxed_volume_eV": {"solution_energy": -0.1, "barrier": -0.17}, "at_the_top": {"neighbours": {"C": {"count": 3, "shortest_Å": 2.14, "mean_Å": 2.65}, "N": {"count": 2, "shortest_Å": 2.06, "mean_Å": 2.16}, "Ta": {"count": 10, "shortest_Å": 2.92, "mean_Å": 3.29}}, "charge_e": 1.79, "volume_Å³": 13.4, "moment_μB": 0.0}, "moving_most_across_the_top": "the guest", "at_the_end": {"neighbours": {"C": {"count": 4, "shortest_Å": 2.22, "mean_Å": 2.49}, "N": {"count": 2, "shortest_Å": 2.09, "mean_Å": 2.21}, "Ta": {"count": 11, "shortest_Å": 2.85, "mean_Å": 3.34}}, "charge_e": 1.96, "volume_Å³": 12.8, "moment_μB": 0.0}, "jump_Å": 3.03, "neighbours_left_behind": 9, "other_atoms_that_moved_over_1_Å": ["C 1.7", "Ta 1.7", "C 1.2"], "band": [[0.0, 0.0], [0.8, 1.76], [1.8, 2.23], [1.9, 2.58], [1.9, 3.02], [1.8, 3.37], [1.8, 2.65], [2.0, 2.26], [2.0, 2.86], [2.6, 3.61], [3.0, 3.2]], "other_bands'_tops_eV": ["3.61", "3.73 (unfinished)", "3.73 (unfinished)"], "moved_with_spin": false, "rise_in_the_cell's_pressure_from_start_to_top_GPa": 1.55}}, {"cell": 3, "took_the_site_of_a_host_atom": "Ta", "doubts": ["Some of these results are doubtful; see the notes after them."], "solution_energy_eV": {"PBEsol": -2.11, "RPBE": -1.65}, "barrier_eV": {"r²SCAN": 2.98, "PBEsol": 2.74, "RPBE": 2.69}, "top_over_the_element_eV": {"r²SCAN": 1.16, "PBEsol": 0.63, "RPBE": 1.04}, "end_over_start_eV": {"r²SCAN": 2.96, "PBEsol": 2.71, "RPBE": 2.67}, "log10_of_the_hop's_rate_per_s": {"100 °C": {"r²SCAN": -27.4, "PBEsol": -24.1, "RPBE": -23.5, "spread": 3.9}, "400 °C": {"r²SCAN": -9.2, "PBEsol": -7.4, "RPBE": -7.0, "spread": 2.2}}, "in_r²SCAN": {"start's_distance_from_the_void_Å": 2.6, "at_the_start": {"neighbours": {"C": {"count": 1, "shortest_Å": 2.2, "mean_Å": 2.2}, "N": {"count": 3, "shortest_Å": 2.09, "mean_Å": 2.21}, "Ta": {"count": 12, "shortest_Å": 2.95, "mean_Å": 3.31}}, "charge_e": 1.79, "volume_Å³": 13.3, "moment_μB": 0.0}, "host_atoms_displaced_over_1_Å_at_the_start": {"Ta": 1}, "rise_in_the_cell's_pressure_on_insertion_GPa": 2.28, "estimated_change_at_a_relaxed_volume_eV": {"solution_energy": -0.1, "barrier": -0.1}, "at_the_top": {"neighbours": {"C": {"count": 2, "shortest_Å": 2.24, "mean_Å": 2.33}, "N": {"count": 2, "shortest_Å": 2.1, "mean_Å": 2.14}, "Ta": {"count": 11, "shortest_Å": 2.8, "mean_Å": 3.29}}, "charge_e": 1.75, "volume_Å³": 14.0, "moment_μB": 0.0}, "moving_most_across_the_top": "Ta, 2.8 Å from the guest", "at_the_end": {"neighbours": {"C": {"count": 2, "shortest_Å": 2.22, "mean_Å": 2.27}, "N": {"count": 2, "shortest_Å": 2.12, "mean_Å": 2.13}, "Ta": {"count": 10, "shortest_Å": 2.88, "mean_Å": 3.24}}, "charge_e": 1.8, "volume_Å³": 13.6, "moment_μB": 0.0}, "jump_Å": 2.05, "neighbours_left_behind": 8, "other_atoms_that_moved_over_1_Å": ["Ta 1.9"], "band": [[0.0, 0.0], [0.1, 0.21], [0.1, 0.55], [0.2, 0.47], [0.3, 0.58], [0.7, 1.42], [1.2, 2.34], [1.7, 2.96], [2.0, 3.09], [2.0, 3.02]], "moved_with_spin": false, "rise_in_the_cell's_pressure_from_start_to_top_GPa": 1.01}, "notes_on_the_results": {"doubts": ["The end lies under 0.05 eV below the top, on the band or in the single points, so the guest may fall straight back."]}}], "run_times": ["a search for paths on the learned potential PET-MAD-S 1.6 (113 atoms): 3,744 s on 16 vCPUs (Intel Xeon).", "r²SCAN relaxations and elastic bands in our DFT code, for a guest in a void, 13 runs (113 atoms): 38 to 108 s each on one H100.", "searches for saddles and their ends with a learned potential, and not DFT, 6 runs (113 atoms): 23 to 126 s each on one shared H100.", "searches for lower electronic states, and single points in r²SCAN, PBEsol and RPBE, in our DFT code, 7 runs (112 to 113 atoms): 44 to 119 s each on one H100.", "a search for paths on the learned potential PET-MAD-S 1.6, 2 runs (113 atoms): 1,735 to 2,564 s each on 4 vCPUs (AMD EPYC).", "r²SCAN relaxation of an element's crystal in our DFT code (2 atoms): 15 s on 8 vCPUs (AMD EPYC).", "PBEsol relaxation of an element's crystal in our DFT code (2 atoms): 10 s on 8 vCPUs (AMD EPYC).", "RPBE relaxation of an element's crystal in our DFT code (2 atoms): 11 s on 8 vCPUs (AMD EPYC).", "searches for lower electronic states, and single points in r²SCAN, PBEsol and RPBE, in our DFT code, 2 runs (112 atoms): 37 to 47 s each on one H200."]}